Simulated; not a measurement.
{"formula": "Sr3Sc4O9", "space_group": "R3", "property": "large polarons", "method": {"name": "r²SCAN, by Fröhlich's model and Feynman's solution of it, from the band masses, the Born charges and the vibrations at Γ", "program": "dft", "known_error": "In our tests on six simple semiconductors and halides, the electrons' coupling lay within 20% of the value that follows from measurements in five (listed by Devreese, arXiv:cond-mat/0004497) and was half of it in CuCl (whose measured phonon we took from memory), and holes, edges of d or f bands and compounds of Pb, Bi or Po weren't tested."}, "notes": ["Masses are in electron masses, at the polar phonons' energy from each band edge, and α is the Fröhlich coupling. The model leaves out short-range forces, which can trap a carrier whatever its α.", "Here k is in the reciprocal vectors of the cell that is given.", "The remaining notes are on the crystal's structure and ground state.", "The gap in r²SCAN is typically 20 to 30% too narrow, by our tests."], "structure": {"cell": {"a": 5.671, "c": 23.6}, "sites": [["Sr", "3a", 0, 0, 0], ["Sr", "3a", 0, 0, 0.1686], ["Sr", "3a", 0, 0, 0.5774], ["Sc", "3a", 0, 0, 0.3029], ["Sc", "3a", 0, 0, 0.4276], ["Sc", "3a", 0, 0, 0.7415], ["Sc", "3a", 0, 0, 0.8669], ["O", "9b", 0.0127, 0.5733, 0.0294], ["O", "9b", 0.1068, 0.3347, 0.9182], ["O", "9b", 0.1151, 0.7735, 0.4763]], "relaxed_in": "r²SCAN", "starting_structure": "a calculated one from the Alexandria database"}, "values": {"electron_frohlich_coupling": 3.32, "electron_polaron_binding_meV": 192, "electron_polaron_mass_m_e": null, "hole_frohlich_coupling": null, "hole_polaron_binding_meV": null, "hole_polaron_mass_m_e": null, "mean_longitudinal_polar_phonon_meV": 55}, "ground_state": {"method": "r²SCAN", "program": "dft", "energy_above_hull_meV_per_atom": 39, "magnetic_order": "none"}, "notes_on_the_results": {"notes": ["ε∞ is 4.01 and ε₀ is 31.8, and 1/ε∞ − 1/ε₀, as a mean over directions, is 0.213. The longitudinal polar modes that screen most lie between 14 and 87 meV. One mean stands for them only roughly.", "Electrons, at Γ: the conductivity mass is 0.91, and α uses ⟨√m⟩² = 0.86. Summed over the polar modes, α is 3.32, and with a mean phonon of 55 meV the length √(ħ/2mω) is 9.0 Å. The polaron is bound by 192 meV, and its mass is 1.9. Another valley at the zone-boundary point k = (0.5, 0, 0.5), 0.07 eV further from the gap, is left out. By another interpolation of the bands, summed over the whole zone with any other valleys, the conductivity mass is about 1.5 instead, so the polaron's mass counts as no value.", "Holes, at the zone-boundary point k = (0, 0, 1.5): the conductivity mass is 6.0, and α uses ⟨√m⟩² = 4.4. Summed over the polar modes, α is 7.71, and with a mean phonon of 54 meV the length √(ħ/2mω) is 4.0 Å. The polaron is bound by 498 meV, and its mass is 170. By direction and band, the masses run from about 3.1 to 10 or more, so one mass stands for them only roughly. The polaron's binding and mass are unsure, since so strongly coupled a carrier may well trap itself and hop, which a large polaron's model doesn't describe. Many carriers would lie further from the edge than the band was followed, so the conductivity mass and the polaron's mass are rough. None of these numbers for the holes counts as a value, since in r²SCAN another valley, or a flat stretch of the band, lies within 0.05 eV of their edge, and the model leaves that out.", "Each band within 0.12 eV of an edge is calculated out to 0.4 Å⁻¹ from it, and interpolated smoothly between the calculated directions. The conductivity mass is from the carriers' mean squared speed in those bands, by Boltzmann's weights. Their kT is set to two fifths of the phonons' energy, so that a parabolic band's current would be carried at that energy.", "For the coupling and the range of masses, a band is taken as a parabola in each direction, which understates α and the polaron's mass where it flattens further out. Where it doesn't reach the phonons' energy, the parabola is fitted where it comes nearest to that, and is rough. In the coupling, a split-off band counts by its Boltzmann factor at 300 K, or is left out if it's over 0.04 eV away and flat in some direction. A polaron's mass is the conductivity mass times the factor that Feynman's whole solution gives for the ellipsoid that best fits its band."]}, "run_times": {"this_property": ["r²SCAN DFPT Γ-point phonons, permittivity and Born charges with their ground state (16 atoms, 49 k-points, 49-point k-mesh for the density and further k-points of its own for the field's response): 30 s on 16 vCPUs (AMD EPYC).", "r²SCAN single point with band energies, 2 runs (16 atoms, 49 k-points, bands at 77 k-points): 11 s each on 16 vCPUs (AMD EPYC).", "r²SCAN single point with band energies, 7 runs (16 atoms, 49 k-points): from 9 s (bands at 7 k-points) to 26 s (bands at 15 k-points) on 4 vCPUs, summing to 83 s.", "Together these used 19 vCPU-minutes."]}}